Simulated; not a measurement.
{"formula": "NaF", "space_group": "Fm-3m", "property": "sound speeds, the Debye temperature, and rough estimates of the thermal conductivity", "method": {"name": "Christoffel's equation for sound, starting from the crystal as relaxed in PBE", "program": "dft", "run_in": "PBE", "by_quantity": ["Debye temperature, longitudinal speed of sound, transverse speed of sound: PBE, from the elastic constants"], "in_general": "The elastic constants, from strained cells in the ground state's own method, give the speeds and the Debye temperature. Cahill's model gives the conductivity of a glass, and Slack's formula a rough one for the crystal, with no scattering calculated and the anharmonicity guessed from Poisson's ratio. In our test on 51 measured crystals, with r²SCAN's elastic constants, Slack's was typically off by a factor of 2.6, either way. The ground state's own program gives the stresses. Our own scripts fit the elastic constants to them, and apply the published formulas."}, "structure": {"cell": {"a": 4.701}, "sites": [["Na", "4a", 0, 0, 0], ["F", "4b", 0.5, 0.5, 0.5]], "relaxed_in": "PBE", "starting_structure": "a measured one from the Crystallography Open Database"}, "values": {"longitudinal_sound_speed_of_a_polycrystal_in_km/s": 5.6, "shear_sound_speed_of_a_polycrystal_in_km/s": 3.32, "Debye_mean_of_the_sound_speeds_in_km/s": 3.67, "highest_sound_speed_in_any_direction_in_km/s": 5.8, "lowest_sound_speed_in_any_direction_in_km/s": 3.16, "acoustic_impedance_of_a_polycrystal_in_MRayl": 15.0, "Debye_temperature_from_the_elastic_constants_in_K": 465, "least_lattice_thermal_conductivity_at_300_K_by_Cahill's_model_in_W/(m_K)": 1.07, "lattice_thermal_conductivity_at_300_K_by_Slack's_formula_in_W/(m_K)": 17.0}, "notes_on_the_results": {"notes": ["Sound, from the elastic constants by the DFT code's PBE: in a polycrystal 5.60 km/s lengthwise and 3.32 in shear, from a bulk modulus of 44.8 GPa, a shear modulus of 29.5 GPa and a density of 2.68 g/cm³. Its acoustic impedance is 15.0 MRayl.", "The three waves' speeds in km/s are 5.80, 3.16 and 3.16 along a. Over all directions they range from 3.16 to 5.80.", "Debye temperature: 465 K, from a mean speed of 3.67 km/s, which is over the single crystal's directions and weights the slowest waves most.", "Cahill's model gives 1.07 W/(m K) at 300 K for the conductivity that its lattice would have as a glass, which is roughly the least that it could have.", "Slack's formula gives 17 W/(m K) at 300 K, for 2 atoms in the primitive cell and a Grüneisen parameter of 1.41, which is only guessed from Poisson's ratio, 0.23. No scattering of phonons was calculated."]}, "run_times": {"this_calculation": ["PBE relaxation in a fixed cell for the elastic constants, 2 runs (2 atoms, 9×9×9 k-mesh, 1 step): 1 s each on 4 vCPUs (Intel Xeon)."]}}